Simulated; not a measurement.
{"formula": "AgInSe2", "space_group": "R3m", "property": "Bader charges", "method": {"name": "r²SCAN+rVV10, with Bader's analysis of the density", "program": "our DFT code", "known_error": "In our tests on over 100 crystals, our DFT code's and VASP's mean charges of an element differed by 0.01 e in the median, and by about 0.3 e at most, in perchlorates, where our DFT code's match a calculation with all the electrons."}, "notes": ["Sites are numbered by element in the order of the structure's list, and are given only where an element's atoms differ by 0.05 e or more.", "A Bader charge is not an oxidation state: in a salt it's usually smaller, and in an alloy it also counts how the atoms share the space.", "Our own script averages the atoms' charges, and gives any maximum of the density on a bond between two like atoms of a non-metal or metalloid to those atoms.", "Electrons between the atoms, as in an electride, count as an atom's unless the density has a maximum there.", "The remaining notes are on the crystal's structure and ground state.", "r²SCAN+rVV10 puts Cu's and Ag's filled d levels too high, so such a compound's gap is typically 0.6 to 1.1 eV too narrow, and can close."], "structure": {"cell": {"a": 4.316, "c": 20.672}, "sites": [["Ag", "3a", 0, 0, 0], ["In", "3a", 0, 0, 0.4814], ["Se", "3a", 0, 0, 0.36], ["Se", "3a", 0, 0, 0.8666]], "relaxed_in": "r²SCAN+rVV10", "starting_structure": "a calculated one from the Alexandria database"}, "values": {"mean_charges_e": {"Ag": 0.29, "In": 1.09, "Se": -0.69}, "charges_of_unlike_sites_e": {"Se1": -0.62, "Se2": -0.76}, "mean_basin_volumes_Å3": {"Ag": 23.4, "In": 22.3, "Se": 32.7}}, "ground_state": {"method": "r²SCAN+rVV10", "program": "our DFT code", "energy_above_hull_meV_per_atom": 84, "magnetic_order": "none"}, "notes_on_the_results": {"notes": ["The remaining notes are on the crystal's structure and ground state.", "The crystal lies 84 meV per atom above another structure of this formula, a measured one (COD 1509409) in space group I-42d."]}, "run_times": {"this_property": ["Our DFT code, r²SCAN+rVV10 single point with Bader charges (4 atoms, 2,048 k-points): 37 s on 4 vCPUs (AMD EPYC)."]}}